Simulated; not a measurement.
{"formula": "C12H32Br2NiO4S6", "space_group": "P-1", "property": "electric field gradients and quadrupole couplings", "method": {"name": "r²SCAN+rVV10", "program": "our DFT code", "known_error": "In our tests on 74 crystals, none a known magnet or with a U, 83 quadrupole couplings lay typically 10% from the measured ones, but small ones can be far off, and in four salts with nearly degenerate d orbitals Fe's Mössbauer splittings were mostly 1.6 to 3 times too large."}, "notes": ["The gradients are for atoms at rest. Vzz is the tensor's principal value of largest size. A coupling is the size of eQVzz/h, for the isotope's tabulated quadrupole moment Q (Stone, IAEA, INDC(NDS)-0833, 2021). A site's number counts its element's sites in the structure's order.", "The gradient at Ni is less sure than the known error says. In our repeats of gradients over 0.3 × 10²¹ V/m² that passed our other checks, our DFT code's and VASP's sizes differed by over a quarter at 17 of 48 sites of Ni and 12 of 44 of Ir, against 4% of all others.", "The gradients are those of the magnetic state, whose order, uneven filling of the orbitals or slight distortion can give a site a gradient or an asymmetry that the structure's symmetry forbids. Where it makes a site's atoms differ, the largest is given. An NQR line leaves out the hyperfine field of that order, which would split it.", "Our tests had no ²H. Where water or a CH₃, NH₃ or NH₄ group turns, a measured coupling is an average, and can be far smaller.", "The remaining notes are on the crystal's structure and ground state.", "Without a U, the gap in r²SCAN+rVV10 of a compound with moments on an open d shell can be several times too narrow.", "r²SCAN+rVV10 can choose the wrong magnetic order, or give one to a crystal that really has none."], "caution": "Some of these results are doubtful; see the notes after them.", "structure": {"cell": {"a": 7.515, "b": 8.846, "c": 9.045, "alpha": 94.29, "beta": 102.78, "gamma": 107.53}, "sites": [["Ni", "1a", 0, 0, 0], ["H", "2i", 0.0631, 0.2999, 0.3399], ["H", "2i", 0.0671, 0.6176, 0.3791], ["H", "2i", 0.1353, 0.5947, 0.851], ["H", "2i", 0.1695, 0.071, 0.482], ["H", "2i", 0.1802, 0.7799, 0.6592], ["H", "2i", 0.168, 0.9101, 0.3519], ["H", "2i", 0.2289, 0.5642, 0.4776], ["H", "2i", 0.2414, 0.4185, 0.2067], ["H", "2i", 0.2738, 0.503, 0.0423], ["H", "2i", 0.2906, 0.7901, 0.9394], ["H", "2i", 0.3543, 0.2717, 0.3533], ["H", "2i", 0.3852, 0.2879, 0.9465], ["H", "2i", 0.3629, 0.7509, 0.3029], ["H", "2i", 0.4334, 0.204, 0.7181], ["H", "2i", 0.4707, 0.1272, 0.3907], ["H", "2i", 0.5256, 0.3821, 0.1344], ["C", "2i", 0.0777, 0.7785, 0.7285], ["C", "2i", 0.1427, 0.7194, 0.8775], ["C", "2i", 0.1671, 0.0337, 0.3634], ["C", "2i", 0.2381, 0.3892, 0.0867], ["C", "2i", 0.3413, 0.1462, 0.3241], ["C", "2i", 0.3823, 0.3067, 0.0667], ["O", "2i", 0.2014, 0.6223, 0.3924], ["O", "2i", 0.4517, 0.8273, 0.2581], ["S", "2i", 0.0067, 0.7316, 0.0174], ["S", "2i", 0.0669, 0.981, 0.7581], ["S", "2i", 0.3369, 0.1087, 0.1219], ["Br", "2i", 0.2472, 0.3895, 0.6536]], "relaxed_in": "r²SCAN+rVV10", "starting_structure": "a measured one from the Crystallography Open Database"}, "values": {"sites": {"Ni": {"Vzz_1e21_V_per_m2": -1.78, "asymmetry": 0.79, "isotope": "61Ni", "quadrupole_coupling_size_MHz": 6.97, "highest_NQR_line_MHz": 3.83}, "H1": {"Vzz_1e21_V_per_m2": 2.7, "asymmetry": 0.04, "isotope": "2H", "quadrupole_coupling_size_MHz": 0.187, "highest_NQR_line_MHz": 0.142}, "H2": {"Vzz_1e21_V_per_m2": 3.68, "asymmetry": 0.12, "isotope": "2H", "quadrupole_coupling_size_MHz": 0.254, "highest_NQR_line_MHz": 0.199}, "H3": {"Vzz_1e21_V_per_m2": 2.64, "asymmetry": 0.03, "isotope": "2H", "quadrupole_coupling_size_MHz": 0.182, "highest_NQR_line_MHz": 0.138}, "H4": {"Vzz_1e21_V_per_m2": 2.65, "asymmetry": 0.05, "isotope": "2H", "quadrupole_coupling_size_MHz": 0.183, "highest_NQR_line_MHz": 0.14}, "H5": {"Vzz_1e21_V_per_m2": 2.7, "asymmetry": 0.04, "isotope": "2H", "quadrupole_coupling_size_MHz": 0.187, "highest_NQR_line_MHz": 0.142}, "H6": {"Vzz_1e21_V_per_m2": 2.68, "asymmetry": 0.04, "isotope": "2H", "quadrupole_coupling_size_MHz": 0.185, "highest_NQR_line_MHz": 0.141}, "H7": {"Vzz_1e21_V_per_m2": 3.73, "asymmetry": 0.12, "isotope": "2H", "quadrupole_coupling_size_MHz": 0.258, "highest_NQR_line_MHz": 0.201}, "H8": {"Vzz_1e21_V_per_m2": 2.7, "asymmetry": 0.04, "isotope": "2H", "quadrupole_coupling_size_MHz": 0.187, "highest_NQR_line_MHz": 0.142}, "H9": {"Vzz_1e21_V_per_m2": 2.76, "asymmetry": 0.05, "isotope": "2H", "quadrupole_coupling_size_MHz": 0.191, "highest_NQR_line_MHz": 0.145}, "H10": {"Vzz_1e21_V_per_m2": 2.65, "asymmetry": 0.03, "isotope": "2H", "quadrupole_coupling_size_MHz": 0.183, "highest_NQR_line_MHz": 0.138}, "H11": {"Vzz_1e21_V_per_m2": 2.72, "asymmetry": 0.03, "isotope": "2H", "quadrupole_coupling_size_MHz": 0.188, "highest_NQR_line_MHz": 0.142}, "H12": {"Vzz_1e21_V_per_m2": 2.65, "asymmetry": 0.04, "isotope": "2H", "quadrupole_coupling_size_MHz": 0.183, "highest_NQR_line_MHz": 0.139}, "H13": {"Vzz_1e21_V_per_m2": 3.55, "asymmetry": 0.15, "isotope": "2H", "quadrupole_coupling_size_MHz": 0.245, "highest_NQR_line_MHz": 0.193}, "H14": {"Vzz_1e21_V_per_m2": 4.11, "asymmetry": 0.1, "isotope": "2H", "quadrupole_coupling_size_MHz": 0.284, "highest_NQR_line_MHz": 0.22}, "H15": {"Vzz_1e21_V_per_m2": 2.72, "asymmetry": 0.05, "isotope": "2H", "quadrupole_coupling_size_MHz": 0.188, "highest_NQR_line_MHz": 0.143}, "H16": {"Vzz_1e21_V_per_m2": 2.57, "asymmetry": 0.04, "isotope": "2H", "quadrupole_coupling_size_MHz": 0.178, "highest_NQR_line_MHz": 0.135}, "C1": {"Vzz_1e21_V_per_m2": 2.74, "asymmetry": 0.43}, "C2": {"Vzz_1e21_V_per_m2": 2.77, "asymmetry": 0.42}, "C3": {"Vzz_1e21_V_per_m2": 2.94, "asymmetry": 0.42}, "C4": {"Vzz_1e21_V_per_m2": 2.74, "asymmetry": 0.39}, "C5": {"Vzz_1e21_V_per_m2": 2.78, "asymmetry": 0.46}, "C6": {"Vzz_1e21_V_per_m2": 2.85, "asymmetry": 0.46}, "O1": {"Vzz_1e21_V_per_m2": -14.2, "asymmetry": 0.79, "isotope": "17O", "quadrupole_coupling_size_MHz": 8.81, "highest_NQR_line_MHz": 2.41}, "O2": {"Vzz_1e21_V_per_m2": -14.0, "asymmetry": 0.84, "isotope": "17O", "quadrupole_coupling_size_MHz": 8.66, "highest_NQR_line_MHz": 2.35}, "S1": {"Vzz_1e21_V_per_m2": -19.6, "asymmetry": 0.75, "isotope": "33S", "quadrupole_coupling_size_MHz": 33.0, "highest_NQR_line_MHz": 18.0}, "S2": {"Vzz_1e21_V_per_m2": -20.0, "asymmetry": 0.74, "isotope": "33S", "quadrupole_coupling_size_MHz": 33.5, "highest_NQR_line_MHz": 18.2}, "S3": {"Vzz_1e21_V_per_m2": -19.7, "asymmetry": 0.75, "isotope": "33S", "quadrupole_coupling_size_MHz": 33.1, "highest_NQR_line_MHz": 18.1}, "Br": {"Vzz_1e21_V_per_m2": -4.62, "asymmetry": 0.65, "Vzz_axis": "towards a neighbouring H", "isotope": "79Br", "quadrupole_coupling_size_MHz": 34.5, "highest_NQR_line_MHz": 18.4}}}, "ground_state": {"method": "r²SCAN+rVV10", "program": "our DFT code", "energy_above_hull_meV_per_atom": 55, "magnetic_order": "antiferromagnetic"}, "notes_on_the_results": {"notes": ["By Löwdin's projections, Br's p orbital along the axis of Vzz holds 1.92 electrons, and the two across it 1.87 each on average. These counts move charge from anions to cations, so they compare only between sites with like neighbours, and to about 0.03 electron. In our tests an imbalance of under 0.2 electron followed the gradient poorly.", "Where the asymmetry is near 1, Vzz's sign and axis say little.", "The remaining notes are on the crystal's structure and ground state.", "The spins lie 7.5 Å or more apart and hardly couple, so they would be paramagnetic at all but the lowest temperatures."]}, "run_times": {"this_property": ["Our DFT code, r²SCAN+rVV10 single point with electric field gradients (114 atoms, 45 k-points, spin-polarised): 4.6 min on 16 vCPUs (AMD EPYC).", "Our DFT code, r²SCAN+rVV10 single point (114 atoms, 45 k-points, spin-polarised): 4.9 min on 16 vCPUs (AMD EPYC).", "Together these used 2.5 vCPU-hours."]}}